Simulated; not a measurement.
{"formula": "Mn2Zr3Se8", "space_group": "C2/m", "property": "magnetic ordering temperature, exchange couplings and magnons", "method": {"name": "r²SCAN+rVV10 fit to collinear orders' energies, with a classical Monte Carlo", "program": "The DFT code and UppASD 6.0.2", "known_error": "On insulators in our tests, it came within a quarter of the measured ordering temperature for 8 of 17, and was mostly too high."}, "notes": ["The couplings are from the energies of collinear orders, with the relaxed crystal held. 19 runs were made, in cells of up to 26 atoms. The k-meshes have 32 to 72 points.", "The magnons are from linear spin-wave theory without anisotropy.", "The Curie–Weiss temperature is much rougher than an ordering temperature, and can have the wrong sign where couplings compete.", "A coupling's neighbours are the number of such pairs that an atom of its first site has, on average.", "With the same couplings, quantum spins S would have mean-field and Curie–Weiss temperatures (S + 1)/S times as large as these classical ones.", "For Cr, Mn, Fe and Ni, r²SCAN's couplings are about 1.2 to 2.2 times too strong (judging by Alaei et al., arXiv:2504.15764). Classical spins order too low, which partly hides that in the temperature.", "The remaining notes are on the crystal's structure and ground state.", "Without a U, the gap in r²SCAN+rVV10 of a compound with moments on an open d shell can be several times too narrow.", "r²SCAN+rVV10 can choose the wrong magnetic order, or give one to a crystal that really has none."], "caution": "Some of these results are doubtful; see the notes after them.", "values": {"neel_temperature_K": 44, "mean_field_temperature_K": 65, "curie_weiss_temperature_K": -76, "model_keeps_the_order": true, "magnon_bandwidth_meV": 7.3, "fastest_magnon_speed_km_per_s": 5.4, "slowest_magnon_speed_km_per_s": 1.6, "mean_spins_with_what_they_induce_μB": {"Mn": 5.0}, "chief_couplings": [{"pair": "Mn–Mn", "distance_Å": 3.83, "neighbours": 2, "spins": "opposed", "J_meV": -1.79}, {"pair": "Mn–Mn", "distance_Å": 6.75, "neighbours": 1, "spins": "parallel", "J_meV": -1.47}, {"pair": "Mn–Mn", "distance_Å": 7.55, "neighbours": 1, "spins": "opposed", "J_meV": -5.57}, {"pair": "Mn–Mn", "distance_Å": 7.67, "neighbours": 4, "spins": "opposed", "J_meV": -2.28}]}, "structure": {"cell": {"a": 13.296, "b": 7.658, "c": 6.62, "beta": 110.38}, "sites": [["Mn", "4i", 0.2524, 0, 0.4919], ["Zr", "2a", 0, 0, 0], ["Zr", "4h", 0, 0.2607, 0.5], ["Se", "4i", 0.1245, 0, 0.7567], ["Se", "4i", 0.3741, 0, 0.2542], ["Se", "8j", 0.125, 0.2455, 0.2543]], "relaxed_in": "r²SCAN+rVV10", "starting_structure": "a calculated one from the Alexandria database"}, "ground_state": {"method": "r²SCAN+rVV10", "program": "dft", "energy_above_hull_meV_per_atom": 51, "magnetic_order": "antiferromagnetic"}, "notes_on_the_results": {"notes": ["They are fitted to E = −Σ J e·e over pairs of unit vectors, so a positive J favours parallel spins. There are 9 couplings, out to 7.7 Å, which take in those of longer bonds. Of the couplings, 5 are too small to tell from none, and taken as none. The fit misses the energies by 0.90 meV per spin, where those energies span 19 meV per spin. So large a misfit could hide weak couplings that matter, so the results are rough.", "All of one atom's couplings add up to: Mn +16.8 meV. In such a sum each counts as positive where it favours this order. In the model, parallel spins lie 18 meV per spin above this order, with the structure held.", "In the model this order is stable against every small turn, so no spiral, canting or other order lies lower.", "The remaining notes are on the crystal's structure and ground state.", "The crystal's relaxation moved far from the starting structure."]}, "run_times": {"this_property": ["r²SCAN+rVV10 single point, 19 runs (spin-polarised): from 12 s (13 atoms, 72 k-points) to 41 s (26 atoms, 36 k-points) on 16 vCPUs, summing to 8.1 min.", "UppASD, classical Heisenberg Monte Carlo temperature scan with the model's ground state and spin waves (4 spins and 16 couplings per cell, supercells of some thousands of spins): 27 s on 16 vCPUs (AMD EPYC).", "Together these used 2.3 vCPU-hours."]}}